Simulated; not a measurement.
{"formula": "SrAgZnF6", "space_group": "C2/c", "property": "relaxed structure and formation energy", "method": {"name": "r²SCAN", "program": "dft", "known_error": "On oxides and halides in our tests, it missed measured formation enthalpies by 0.07 eV per atom and volumes by 1% on average. Its competing phases and elements may have used one too. Put on one zero, their energies agreed within 0.13 meV per atom in nine of ten, but about one magnetic run in fifty ended in another state."}, "notes": ["A learned potential took the relaxation's first steps, and DFT finished it. No distortion of lower symmetry was looked for, except any that an order of spins or orbitals brings, so the crystal may be unstable against one.", "The hull is built from a list of measured and predicted phases of these elements, in the same method. Most of those were relaxed by a learned potential and then loosely by DFT, which in a few left the potential's cell as it was.", "In our tests the cohesive energies of 22 transition metals missed by 0.4 eV per atom on average, and a compound carries its elements' errors in proportion.", "A label such as F1 counts that element's sites, in the structure's order.", "Our list of phases has no other structure of this formula, so none was compared.", "r²SCAN can choose the wrong magnetic order, or give one to a crystal that really has none."], "caution": "Some of these results are doubtful; see the notes after them.", "structure": {"cell": {"a": 5.735, "b": 9.347, "c": 10.311, "beta": 92.04}, "sites": [["Ag", "4e", 0, 0.3284, 0.25], ["Sr", "4a", 0, 0, 0], ["Zn", "4e", 0, 0.6687, 0.25], ["F", "8f", 0.14, 0.1915, 0.8702], ["F", "8f", 0.1446, 0.4977, 0.8572], ["F", "8f", 0.1912, 0.1675, 0.353]], "relaxed_in": "r²SCAN", "before_relaxation": {"source": "a calculated one from the Alexandria database", "space_group": "P-31c", "cell": {"a": 5.653, "c": 10.373}, "sites": [["Ag", "2c", "1/3", "2/3", 0.25], ["Sr", "2b", 0, 0, 0], ["Zn", "2d", "2/3", "1/3", 0.25], ["F", "12i", 0.0259, 0.3665, 0.6389]]}}, "values": {"formation_energy_eV_per_atom": -2.661, "energy_above_hull_meV_per_atom": 69, "cohesive_energy_eV_per_atom": 3.93, "band_gap_eV": 1.1, "gap_is_direct": false, "least_direct_gap_eV": 1.13, "density_g_per_cm3": 4.51, "volume_Å3_per_atom": 15.34, "magnetic_order": "antiferromagnetic", "kind_of_order_is_decided_in_this_method": false, "net_moment_μB_per_formula_unit": 0.0, "dimensions_of_bonding": 3, "is_polar": false, "nearest_neighbours_Å": {"Zn–F": 1.95, "Ag–F": 2.12, "Sr–F": 2.39}, "neighbours": {"Ag": "6 F (4 at 2.12 and 2 at 2.45 Å) [AgF₆ octahedron, uneven bonds, angles 77 to 97°]", "Sr": "6 F (2 at 2.39, 2 at 2.46 and 2 at 2.47 Å) [SrF₆ octahedron]", "Zn": "6 F (2 at 1.95, 2 at 2.06 and 2 at 2.10 Å) [ZnF₆ octahedron, angles 82 to 96°]", "F1": "1 Zn at 1.95 Å, 1 Sr at 2.39 Å and 1 Ag at 2.45 Å", "F2": "1 Zn at 2.06 Å, 1 Ag at 2.12 Å (Zn–F–Ag 99°) and 1 Sr at 2.47 Å", "F3": "1 Zn at 2.10 Å, 1 Ag at 2.12 Å (Zn–F–Ag 100°) and 1 Sr at 2.46 Å"}, "shortest_distances_of_other_pairs_Å": {"Ag–Zn": 3.18}, "lowest_mixture_of_other_formulas": [{"formula": "SrAgF4", "space_group": "I4/mcm", "share_of_atoms": 0.667, "formation_energy_eV_per_atom": -2.799, "structure_is_by_analogy": true}, {"formula": "ZnF2", "space_group": "P4_2/mnm", "share_of_atoms": 0.333, "formation_energy_eV_per_atom": -2.591, "structure_is_from": "the Materials Project"}], "energy_above_that_mixture_meV_per_atom": 69}, "notes_on_the_results": {"notes": ["The crystal's relaxation began in space group P-31c with 18 atoms in the primitive cell, and didn't keep that symmetry.", "Through its 6 F, Ag shares edges with 3 Zn, and corners with 6 Sr. Through its 6 F, Sr shares corners with 6 Ag and 6 Zn. Through its 6 F, Zn shares edges with 3 Ag, and corners with 6 Sr.", "The formation energy is relative to fcc Ag, fcc Sr (ferromagnetic in r²SCAN, unlike the real metal; the moments lower that metal by about 8 meV per Sr atom), hcp Zn and F₂ molecules.", "The magnetic order is undecided, since the lowest states are too close to rank with confidence.", "The gap depends on the order: in r²SCAN and on the same k-points, another state, with a net moment of 1.0 μB per formula unit, has a gap that is 0.06 eV narrower.", "The band gap is indirect, from Γ to the zone-boundary point k = (0, 1, 0.5). The least direct gap lies at a point near k = (0, 0.62, 0.42). Here k is in the reciprocal axes of the conventional cell.", "Without a U, the gap in r²SCAN of a compound with moments on an open d shell can be several times too narrow."]}, "run_times": {"relaxation_and_ground_state": ["The learned potential PET-MAD, first guess at the structure, which DFT may not use (18 atoms): 14 s on 4 vCPUs (Intel Xeon).", "r²SCAN single point, 3 runs (18 atoms): from 14 s (144 k-points, light settings) to 18 s (48 k-points, spin-polarised) on 4 vCPUs (AMD EPYC), summing to 48 s.", "r²SCAN single point, 17 runs (spin-polarised): from 8 s (18 atoms, 75 k-points, light settings) to 81 s (36 atoms, 84 k-points) on 16 vCPUs (AMD EPYC), summing to 8.9 min.", "r²SCAN relaxation, 3 runs (spin-polarised): from 18 s (18 atoms, 196 k-points, 5 steps) to 2.1 min (36 atoms, 75 k-points, 17 steps) on 16 vCPUs (AMD EPYC), summing to 2.9 min.", "r²SCAN single point with band energies, 2 runs (18 atoms, 168 k-points, spin-polarised): 60 s (bands at 67 k-points) and 63 s (bands at 136 k-points) on 16 vCPUs (AMD EPYC).", "Together these used 3.8 vCPU-hours."]}}